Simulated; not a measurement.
{"formula": "RbCaFe2Cl8", "space_group": "C2/m", "property": "relaxed structure and formation energy", "method": {"name": "r²SCAN+U+rVV10 (U = 2.5 eV on Fe)", "program": "dft", "known_error": "On oxides and halides with a U in our tests, it missed measured formation enthalpies by 0.03 eV per atom and volumes by 2% on average. Its competing phases and elements may have used any of our builds. Put on one zero, their energies agreed within 0.13 meV per atom in nine of ten, but about one magnetic run in fifty ended in another state."}, "notes": ["A learned potential took the relaxation's first steps, and DFT finished it. No distortion of lower symmetry was looked for, except any that an order of spins or orbitals brings, so the crystal may be unstable against one.", "The hull is built from a list of measured and predicted phases of these elements, in the same method. Most of those were relaxed by a learned potential and then loosely by DFT, which in a few left the potential's cell as it was.", "The energies of the metals with a U, and of O₂, F₂ and Cl₂, each have a shift that is fitted to measured formation enthalpies.", "The states at the Fermi level are averaged over about 0.1 eV.", "A label such as Cl1 counts that element's sites, in the structure's order.", "The formation energy is relative to bcc Rb, fcc Ca, Fe's fitted energy and Cl₂'s fitted energy.", "Our list of phases has no other structure of this formula, so none was compared.", "r²SCAN+U+rVV10 can choose the wrong magnetic order, or give one to a crystal that really has none."], "caution": "Some of these results are doubtful; see the notes after them.", "structure": {"cell": {"a": 10.3, "b": 7.285, "c": 9.442, "beta": 99.76}, "sites": [["Rb", "2a", 0, 0, 0], ["Ca", "2c", 0, 0, 0.5], ["Fe", "4i", 0.4023, 0, 0.7251], ["Cl", "4i", 0.2637, 0, 0.5113], ["Cl", "4i", 0.3172, 0, 0.9253], ["Cl", "8j", 0.0361, 0.2509, 0.7194]], "relaxed_in": "r²SCAN+U+rVV10 (U = 2.5 eV on Fe)", "before_relaxation": {"source": "a calculated one from the Alexandria database", "space_group": "C2/m", "cell": {"a": 10.881, "b": 7.412, "c": 9.844, "beta": 95.19}, "sites": [["Rb", "2a", 0, 0, 0], ["Ca", "2c", 0, 0, 0.5], ["Fe", "4i", 0.3809, 0, 0.7158], ["Cl", "4i", 0.2538, 0, 0.5227], ["Cl", "4i", 0.3012, 0, 0.914], ["Cl", "8j", 0.0053, 0.2515, 0.7097]]}}, "values": {"formation_energy_eV_per_atom": -1.652, "energy_above_hull_meV_per_atom": 88, "band_gap_eV": 0.0, "states_at_fermi_level_per_eV_per_atom": 0.72, "unenhanced_sommerfeld_coefficient_mJ_per_K2_per_mol_of_atoms": 1.7, "density_g_per_cm3": 2.48, "volume_Å3_per_atom": 29.09, "magnetic_order": "ferromagnetic", "kind_of_order_is_decided_in_this_method": false, "net_moment_μB_per_formula_unit": 9.0, "dimensions_of_bonding": 3, "is_polar": false, "nearest_neighbours_Å": {"Fe–Cl": 2.22, "Ca–Cl": 2.7, "Rb–Cl": 3.29}, "neighbours": {"Rb": "10 Cl (4 at 3.29, 2 at 3.46 and 4 at 4.11 Å)", "Ca": "6 Cl (2 at 2.70 and 4 at 2.74 Å) [CaCl₆ octahedron, angles 84 to 96°]", "Fe": "4 Cl (1 at 2.22, 1 at 2.27 and 2 at 2.29 Å) [FeCl₄ tetrahedron, angles 105 to 119°]", "Cl1": "1 Fe at 2.27 Å and 1 Ca at 2.70 Å", "Cl2": "1 Fe at 2.22 Å and 3 Rb (1 at 3.46 and 2 at 4.11 Å)", "Cl3": "1 Fe at 2.29 Å, 1 Ca at 2.74 Å and 1 Rb at 3.29 Å"}, "lowest_mixture_of_other_formulas": [{"formula": "RbFeCl4", "space_group": "P2_1/c", "share_of_atoms": 0.5, "formation_energy_eV_per_atom": -1.505, "structure_is_by_analogy": true}, {"formula": "CaCl2", "space_group": "Pbca", "share_of_atoms": 0.25, "formation_energy_eV_per_atom": -2.734, "structure_is_by_analogy": true}, {"formula": "FeCl2", "space_group": "C2/m", "share_of_atoms": 0.25, "formation_energy_eV_per_atom": -1.217, "structure_is_from": "the Materials Project"}], "energy_above_that_mixture_meV_per_atom": 88}, "notes_on_the_results": {"notes": ["Through its 6 Cl, Ca shares corners with 6 Fe. Through its 4 Cl, Fe shares corners with 3 Ca. That count leaves out Rb.", "The RbFeCl₄ in the mixture lies 3 meV per atom below a measured form, which is in space group Pnma (COD 4030154).", "The CaCl₂ in the mixture lies 10 meV per atom below a measured form, which is in space group Pnnm (COD 1011280).", "The magnetic order is undecided, since the lowest states are too close to rank with confidence.", "Occupations of the d shells' natural orbitals, out of 1 for each spin, with U = 2.5 eV on Fe: Fe, majority 1.00 × 4, 0.99 and minority 0.60, 0.15 × 2, 0.13, 0.07.", "The electrons with a U may settle in several states, and this is the lowest that a search found in this cell.", "Its Fermi level lies about 0.1 eV above a gap of about 1.4 eV, with 1 electron between them for every 12 atoms, and about 0.1 eV below a gap of about 1.5 eV, with 1 hole between them for every 12 atoms.", "The crystal comes out as a metal with its U, which suits insulators: a U favours moments, and an order of charges or orbitals that would open a gap can be missed."]}, "run_times": {"relaxation_and_ground_state": ["The learned potential PET-OMat, first guess at the structure, which DFT may not use (12 atoms): 8 s on 4 vCPUs (Intel Xeon).", "r²SCAN+U+rVV10 single point, 5 runs (12 atoms, spin-polarised): from 13 s (18 k-points, light settings) to 22 s (30 k-points) on 4 vCPUs (Intel Xeon), summing to 83 s.", "r²SCAN+U+rVV10 single point, 25 runs: from 10 s (12 atoms, 96 k-points, spin-polarised, light settings) to 48 s (24 atoms, 64 k-points, spin-polarised, light settings) on 16 vCPUs, summing to 9.1 min.", "r²SCAN+U+rVV10 search for the lowest filling of the orbitals, 2 runs (12 atoms, 9 k-points, spin-polarised, light settings): 33 s to 3.6 min each on 4 vCPUs (Intel Xeon).", "r²SCAN+U+rVV10 relaxation, 2 runs (12 atoms, spin-polarised): 25 s (120 k-points, 2 steps) and 33 s (100 k-points, 7 steps) on 16 vCPUs (Intel Xeon).", "r²SCAN+U+rVV10 single point (48 atoms, 32 k-points, spin-polarised, light settings): 19 min on 32 vCPUs (Intel Xeon).", "r²SCAN+U+rVV10 single point with band energies, 2 runs (12 atoms, 288 k-points, spin-polarised): 18 s (bands at 5 k-points) and 40 s (bands at 219 k-points) on 16 vCPUs (Intel Xeon).", "Together these used 14 vCPU-hours."]}}